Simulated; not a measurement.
{"formula": "ZnInGaO4", "crystal": "ordered InGaZnO4", "space_group": "R3m", "property": "how much a point defect lowers the lattice thermal conductivity", "of": {"defect": "Cr on In's site", "site": "3a (0, 0, 0.2153)", "charge": 0, "unpaired_electrons": 3, "guest's_distance_from_that_site_in_r²SCAN_Å": 0.01, "masses_amu": {"Cr": 52.0, "In": 114.8}, "1e20_per_cm3_as_percent_of_the_atoms": 0.12}, "series": ["Defects on In's site in ordered InGaZnO4, at a charge of 0, as scatterers of heat", "Cr on In's site in ordered InGaZnO4, at each charge, as a scatterer of heat", "Cr on In's site in different crystals, at a charge of 0, as a scatterer of heat"], "method": {"programs": "VASP 6.6.1 for the forces, phono3py 4.13 for three-phonon scattering and the Boltzmann equation, FourPhonon 1.3 for four-phonon scattering, and our own scripts for the sum over the three lowest branches, isotope scattering (by Tamura's formula), relaxations, force constants and T-matrix", "steps": ["The defect's spin and starting structure were taken from a separate search of ours in VASP, among several structures.", "It was relaxed in r²SCAN in supercells of 63 and 175 sites, and from r²SCAN's structure in HSE06 and in PBEsol in 63, each at that method's own lattice constants, with its spin held. Its distances and stretching constants are given for the large supercell in r²SCAN, and for the small one in the other two. ", "In each of those, force constants were calculated for the guest and its first neighbours, and for any far-moved or spin-bearing atoms and their neighbours, by moves of ±0.02 Å, with symmetry used for equivalent atoms. In r²SCAN's small supercell that was done for the nearest 14 atoms, out to about the second neighbours, and every method takes the outer ones' part from there. HSE06 and PBEsol take the change from the small supercell to the large one from r²SCAN. Further out, to about 9 Å, the change in the force constants comes from the defect's strain and the pure crystal's third-order constants.", "Each phonon's rate of scattering is the T-matrix's, which holds to all orders for one defect in an endless crystal (after Mingo and others, 2010). It's averaged over the defect's orientations, multiplied by the concentration, and added to the phonon's other rates. A rate that is given for a frequency is a weighted mean over the phonons within about 12% of it, each scaled to it as the fourth power (or within about 20% and as the square, for the pure crystal's). So near a sharp resonance it can be far from the rate at that very frequency. Mass and bonds interfere, so their separate parts don't add up to the whole. A resonance here is a frequency at which one scattering channel's phase shift rises through an odd multiple of π/2, where that channel scatters as strongly as it can. It may be sharp or very broad, and is counted only if the shift goes on by at least 0.1π before it falls back. The shifts are found with the crystal's spectrum smoothed over about 0.2% of its highest frequency, so a resonance that needs a sharper feature of that spectrum, such as a flat band's edge, isn't counted. In 200 tests on coarser grids of frequencies and wavevectors, 96% gave the same result within 3%. In the others the lowest resonance moved by up to 60%, or was found on only one grid.", "The pure crystal was relaxed in each method, at 0 K and with no thermal expansion. HSE06's was relaxed in r²SCAN with the hybrid's change in the forces and stress added, as found in a supercell of 63 atoms.", "Its harmonic force constants come from moving each atom by ±0.02 Å, in r²SCAN in a supercell of 224 atoms. HSE06's and PBEsol's are those, plus the method's own difference from r²SCAN in 63 atoms. Each supercell has one k-point, away from Γ, and a cutoff of 420 eV. The dipoles' long-range part has VASP's Born charges in PBEsol, and the electronic permittivity in r²SCAN from our DFT code. It's multiplied by 1.07 in HSE06 and 0.89 in PBEsol, as fitted to their distant force constants.", "Its third- and fourth-order constants were fitted to the forces in small, randomly shaken supercells, in r²SCAN and in PBEsol. HSE06 has no fit of its own. It takes r²SCAN's, with the third order multiplied by 0.97, the ratio of the two methods' cubic forces in one shaken supercell.", "The conductivity is the lattice's alone, with three-phonon, four-phonon and natural isotope scattering, and is a mean over directions unless one is named. Relaxation times were summed over a mesh of 4,761 wavevectors, except in the three lowest branches, which our own script summed over 6,000 distinct ones that crowd towards Γ. There the three- and four-phonon rates are interpolated, with the three-phonon ones near Γ calculated on meshes two and four times as fine. For longer waves than were calculated, both are taken to fall as the square of the frequency. What the full solution of the Boltzmann equation adds to the relaxation times' result was taken from a mesh of 729 wavevectors, and the tunnelling between branches was added."], "known_error": "This method missed our pass mark against measurements at 300 K. For 11 impurities that give few free carriers, r²SCAN's added thermal resistivity is typically off by a factor of 1.6, either way, where the mark was 1.5. The worst three are off by 2.5 to 3, and the conductivity itself typically by 22%. Of 21 pairs of their samples that differ clearly, 15 are in the right order. A twelfth impurity gave no result. No oxide is in that check. The change in the force constants is cut off beyond the nearest atoms, in every method alike. Against r²SCAN's own forces for a frozen sound wave, on ten dopants, that put the bonds' part of the scattering off by about 10% in the middle of the acoustic band, and by a typical factor of 1.5 (2.7 at worst) at the lowest frequencies tested, either way. Against published calculations of 12 defects, r²SCAN's added resistivity is within 40% for nine. For three shallow dopants it's about two to four times smaller than theirs, which we haven't explained."}, "results": {"r²SCAN": {"mean_conductivity_at_300_K_W_per_m_K": {"pure": 24.6, "1e17 per cm³": 24.6, "1e18 per cm³": 24.6, "1e19 per cm³": 24.5, "1e20 per cm³": 23.2, "1e21 per cm³": 17.6}, "defects_per_cm3_that_lower_it_by": {"a tenth": 2e+20, "half": "over 1e21"}, "with_1e20_defects_per_cm3": {"fall_at_300_K_percent": 5.9, "added_thermal_resistivity_at_300_K_m_K_per_kW": 2.5, "conductivity_at_300_K_with_part_of_the_scattering_W_per_m_K": {"the change of mass alone": 23.6, "the change of the bonds alone": 24.0}, "other_conductivities_W_per_m_K": {"across c, at 300 K": {"pure": 27.8, "with_defects": 26.0}, "along c, at 300 K": {"pure": 18.2, "with_defects": 17.6}, "at 200 K": {"pure": 43.5, "with_defects": 39.5}, "at 400 K": {"pure": 17.2, "with_defects": 16.5}, "at 600 K": {"pure": 10.6, "with_defects": 10.3}, "with boundaries that limit free paths to 20 nm, at 300 K": {"pure": 5.76, "with_defects": 5.42}, "with boundaries that limit free paths to 100 nm, at 300 K": {"pure": 10.4, "with_defects": 9.6}, "with boundaries that limit free paths to 1000 nm, at 300 K": {"pure": 17.0, "with_defects": 15.7}}, "below_which_half_of_the_heat_is_carried_by_relaxation_times_at_300_K": {"frequency_THz": {"pure": 1.7}, "free_path_nm": {"pure": 180}}, "mean_scattering_rates_of_phonons_at_300_K_per_ns": {"0.5 THz": {"by_the_defects": 0.0071, "by_their_mass_alone": 0.0047, "by_their_bonds_alone": 0.0023, "in_the_pure_crystal": 1.8}, "1 THz": {"by_the_defects": 0.11, "by_their_mass_alone": 0.072, "by_their_bonds_alone": 0.036, "in_the_pure_crystal": 8.0}, "1.5 THz": {"by_the_defects": 0.62, "by_their_mass_alone": 0.36, "by_their_bonds_alone": 0.19, "in_the_pure_crystal": 21}, "2 THz": {"by_the_defects": 1.4, "by_their_mass_alone": 0.81, "by_their_bonds_alone": 0.59, "in_the_pure_crystal": 37}, "3 THz": {"by_the_defects": 22, "by_their_mass_alone": 12, "by_their_bonds_alone": 20, "in_the_pure_crystal": 130}, "4 THz": {"by_the_defects": 31, "by_their_mass_alone": 15, "by_their_bonds_alone": 19, "in_the_pure_crystal": 170}}}, "lowest_resonance": {"frequency_THz": 4.1}, "the_guest's_neighbours": [{"to": "3 O", "distance_Å": 2.04, "stretching_constant_eV_per_Å2": 3.3}, {"to": "3 O", "stretching_constant_eV_per_Å2": 2.9}], "In's_neighbours_in_the_pure_crystal": [{"to": "6 O", "distance_Å": 2.19, "stretching_constant_eV_per_Å2": 4.3}], "principal_stiffnesses_against_moving_that_atom_alone_eV_per_Å2": {"Cr": [16.2, 20.1, 20.1], "In in the pure crystal": [10.3, 19.5, 19.5]}}, "HSE06": {"mean_conductivity_at_300_K_W_per_m_K": {"pure": 25.5, "1e17 per cm³": 25.5, "1e18 per cm³": 25.5, "1e19 per cm³": 25.3, "1e20 per cm³": 24.0, "1e21 per cm³": 18.4}, "defects_per_cm3_that_lower_it_by": {"a tenth": 2e+20, "half": "over 1e21"}, "with_1e20_defects_per_cm3": {"fall_at_300_K_percent": 5.6, "added_thermal_resistivity_at_300_K_m_K_per_kW": 2.3, "conductivity_at_300_K_with_part_of_the_scattering_W_per_m_K": {"the change of mass alone": 24.4, "the change of the bonds alone": 24.9}, "other_conductivities_W_per_m_K": {"across c, at 300 K": {"pure": 28.7, "with_defects": 26.9}, "along c, at 300 K": {"pure": 19.1, "with_defects": 18.4}, "at 200 K": {"pure": 44.8, "with_defects": 40.8}, "at 400 K": {"pure": 17.8, "with_defects": 17.0}, "at 600 K": {"pure": 11.0, "with_defects": 10.7}, "with boundaries that limit free paths to 20 nm, at 300 K": {"pure": 5.88, "with_defects": 5.54}, "with boundaries that limit free paths to 100 nm, at 300 K": {"pure": 10.7, "with_defects": 9.88}, "with boundaries that limit free paths to 1000 nm, at 300 K": {"pure": 17.4, "with_defects": 16.1}}, "below_which_half_of_the_heat_is_carried_by_relaxation_times_at_300_K": {"frequency_THz": {"pure": 1.7}, "free_path_nm": {"pure": 180}}, "mean_scattering_rates_of_phonons_at_300_K_per_ns": {"0.5 THz": {"by_the_defects": 0.0066, "by_their_mass_alone": 0.0044, "by_their_bonds_alone": 0.0021, "in_the_pure_crystal": 1.7}, "1 THz": {"by_the_defects": 0.1, "by_their_mass_alone": 0.068, "by_their_bonds_alone": 0.033, "in_the_pure_crystal": 8.2}, "1.5 THz": {"by_the_defects": 0.57, "by_their_mass_alone": 0.35, "by_their_bonds_alone": 0.17, "in_the_pure_crystal": 20}, "2 THz": {"by_the_defects": 1.4, "by_their_mass_alone": 0.83, "by_their_bonds_alone": 0.51, "in_the_pure_crystal": 35}, "3 THz": {"by_the_defects": 23, "by_their_mass_alone": 11, "by_their_bonds_alone": 22, "in_the_pure_crystal": 120}, "4 THz": {"by_the_defects": 27, "by_their_mass_alone": 14, "by_their_bonds_alone": 18, "in_the_pure_crystal": 170}}}, "lowest_resonance": {"frequency_THz": 4.1}, "the_guest's_neighbours": [{"to": "3 O"}, {"to": "3 O", "stretching_constant_eV_per_Å2": 2.4}], "In's_neighbours_in_the_pure_crystal": [{"to": "6 O", "distance_Å": 2.19, "stretching_constant_eV_per_Å2": 4.1}], "principal_stiffnesses_against_moving_that_atom_alone_eV_per_Å2": {"Cr": [16.4, 20.1, 20.1], "In in the pure crystal": [10.3, 19.5, 19.5]}}, "PBEsol": {"mean_conductivity_at_300_K_W_per_m_K": {"pure": 23.3, "1e17 per cm³": 23.3, "1e18 per cm³": 23.3, "1e19 per cm³": 23.1, "1e20 per cm³": 21.9, "1e21 per cm³": 16.6}, "defects_per_cm3_that_lower_it_by": {"a tenth": 1.9e+20, "half": "over 1e21"}, "with_1e20_defects_per_cm3": {"fall_at_300_K_percent": 6.0, "added_thermal_resistivity_at_300_K_m_K_per_kW": 2.8, "conductivity_at_300_K_with_part_of_the_scattering_W_per_m_K": {"the change of mass alone": 22.3, "the change of the bonds alone": 22.6}, "other_conductivities_W_per_m_K": {"across c, at 300 K": {"pure": 26.2, "with_defects": 24.5}, "along c, at 300 K": {"pure": 17.5, "with_defects": 16.8}, "at 200 K": {"pure": 41.0, "with_defects": 37.1}, "at 400 K": {"pure": 16.3, "with_defects": 15.6}, "at 600 K": {"pure": 10.2, "with_defects": 9.9}, "with boundaries that limit free paths to 20 nm, at 300 K": {"pure": 5.48, "with_defects": 5.14}, "with boundaries that limit free paths to 100 nm, at 300 K": {"pure": 9.81, "with_defects": 9.04}, "with boundaries that limit free paths to 1000 nm, at 300 K": {"pure": 16.0, "with_defects": 14.8}}, "below_which_half_of_the_heat_is_carried_by_relaxation_times_at_300_K": {"frequency_THz": {"pure": 1.6}, "free_path_nm": {"pure": 190}}, "mean_scattering_rates_of_phonons_at_300_K_per_ns": {"0.5 THz": {"by_the_defects": 0.0082, "by_their_mass_alone": 0.0051, "by_their_bonds_alone": 0.0029, "in_the_pure_crystal": 1.9}, "1 THz": {"by_the_defects": 0.13, "by_their_mass_alone": 0.078, "by_their_bonds_alone": 0.046, "in_the_pure_crystal": 8.4}, "1.5 THz": {"by_the_defects": 0.75, "by_their_mass_alone": 0.39, "by_their_bonds_alone": 0.26, "in_the_pure_crystal": 22}, "2 THz": {"by_the_defects": 1.7, "by_their_mass_alone": 0.9, "by_their_bonds_alone": 0.79, "in_the_pure_crystal": 40}, "3 THz": {"by_the_defects": 16, "by_their_mass_alone": 11, "by_their_bonds_alone": 14, "in_the_pure_crystal": 120}, "4 THz": {"by_the_defects": 37, "by_their_mass_alone": 18, "by_their_bonds_alone": 22, "in_the_pure_crystal": 190}}}, "lowest_resonance": {"frequency_THz": 3.9}, "the_guest's_neighbours": [{"to": "4 O", "distance_Å": 2.04, "stretching_constant_eV_per_Å2": 2.8}, {"to": "2 O", "distance_Å": 2.04, "stretching_constant_eV_per_Å2": 2.6}], "In's_neighbours_in_the_pure_crystal": [{"to": "6 O", "distance_Å": 2.19, "stretching_constant_eV_per_Å2": 4.1}], "principal_stiffnesses_against_moving_that_atom_alone_eV_per_Å2": {"Cr": [15.4, 19.3, 19.4], "In in the pure crystal": [9.7, 18.4, 18.4]}}}, "structure": {"host": {"cell_in_Å": {"r²SCAN": {"a": 3.317, "c": 25.809}, "HSE06": {"a": 3.313, "c": 25.837}, "PBEsol": {"a": 3.317, "c": 25.791}}, "sites_in_r²SCAN": [["Zn", "3a", 0.0, 0.0, -0.0004], ["In", "3a", 0.0, 0.0, 0.2153], ["Ga", "3a", 0.0, 0.0, 0.4313], ["O", "3a", 0.0, 0.0, 0.0973], ["O", "3a", 0.0, 0.0, 0.3548], ["O", "3a", 0.0, 0.0, 0.507], ["O", "3a", 0.0, 0.0, 0.9232]], "starting_structure": "a calculated one from the Materials Project"}, "the_guest's_place_in_r²SCAN_as_fractions_of_the_cell": [0.0, 0.0, 0.215], "nearby_atoms_in_r²SCAN_in_Å_from_the_guest_with_x_along_a_and_y_in_the_plane_of_a_and_b": [["Cr", 0.0, 0.0, 0.0], ["O", -1.53, 0.88, 1.03], ["O", 0.0, -1.76, 1.03], ["O", 1.53, 0.88, 1.03], ["O", -1.53, -0.88, -1.04], ["O", 0.0, 1.77, -1.04], ["O", 1.53, -0.88, -1.04], ["O", 0.0, 0.0, -3.13], ["In", 1.64, -2.83, 0.0], ["In", 1.63, 2.83, 0.0], ["In", -1.63, 2.83, 0.0], ["In", 3.27, 0.0, 0.0], ["In", -3.27, 0.0, 0.0], ["In", -1.64, -2.83, 0.0]]}, "notes": {"on all the methods": ["These values are for this defect alone, spread at random, with no clusters or precipitates. The higher concentrations may be far more than the crystal can dissolve.", "Scattering by the defect's spin, or by its hopping between equivalent distortions, is left out.", "Spin–orbit coupling is left out.", "In r²SCAN, the added resistivity at 1e20 per cm³ changes by 0.12% without the finest mesh of wavevectors, by relaxation times, and by 4.7% if the second neighbours' own force constants come from the strain alone.", "The real material's atoms are disordered, which scatters phonons strongly. This ordered model conducts much better, so a defect lowers its conductivity by a larger share.", "The pure crystal's own force constants and scattering rates were calculated once beforehand, in 1,491 core-hours, which the runs below leave out."]}, "run_times": ["r²SCAN relaxation in VASP (63 atoms): 1,447 s on 16 vCPUs (AMD EPYC).", "r²SCAN force constants in VASP, 3 runs (63 atoms): 1,808 to 2,863 s each on 16 vCPUs (AMD EPYC).", "the change in the force constants, and the supercell's stability, 4 runs: 1 to 2 s each on 4 vCPUs (AMD EPYC, Intel Xeon).", "r²SCAN relaxation in VASP (175 atoms): 4,120 s on 32 vCPUs (Intel Xeon).", "r²SCAN force constants in VASP, 3 runs (175 atoms): 6,430 to 10,198 s each on 32 vCPUs (AMD EPYC, Intel Xeon).", "the T-matrix, and the Boltzmann equation in phono3py, 3 runs: 194 to 297 s each on 16 vCPUs (AMD EPYC, Intel Xeon).", "the scattering's phase shifts, for any resonances, 3 runs: 61 to 65 s each on 16 vCPUs (AMD EPYC).", "HSE06 relaxation in VASP (63 atoms): 904 s on 32 vCPUs (AMD EPYC).", "HSE06 single point, with the orbitals' phases, in VASP (63 atoms): 473 s on 32 vCPUs (AMD EPYC).", "HSE06 force constants in VASP, 3 runs (63 atoms): 2,419 to 3,149 s each on 32 vCPUs (AMD EPYC).", "PBEsol relaxation in VASP (63 atoms): 596 s on 16 vCPUs (Intel Xeon).", "PBEsol force constants in VASP (63 atoms): 1,469 s on 16 vCPUs (Intel Xeon)."]}